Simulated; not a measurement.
{"formula": "MgTiPd14", "space_group": "P4/mmm", "property": "orbital make-up of the electronic states", "method": {"name": "r²SCAN, with Löwdin's projections of the states", "program": "our DFT code", "known_error": "In our tests on 61 crystals, our DFT code and VASP agreed within 0.05 eV on a centre and 1 point on a share nine times in ten, but another choice of orbitals often changes a share by 10 to 60% of itself, and typically moves a centre by 0.1 eV, or by 0.3 for an early metal's d and 0.7 for a metal's p."}, "notes": ["Our DFT code projects the states on free atoms' orbitals, made orthogonal by Löwdin's method, and our own script averages over energy, so counts and shares are approximate.", "A shell's centre is the mean energy of the middle 80% of its filled states, over all its element's atoms, and its marks are the means around their 10% and 90% points. Its count includes its share of the bonds, so a formally empty shell has one too.", "Energies are from the Fermi level, and states are counted down to −12 eV, or −17 for Ti 3d. A shell may have gaps between its marks, so its centre is a mean and needn't be a level. Weight in a distant band can pull a mark far out, and the centre too.", "Densities of states are of both spins, and are converged to about 5%, except beside narrow peaks and in dips. Those at the Fermi level are averaged over about 0.1 eV, so beside a steep edge they take in its tail.", "The rest of the states lies in shells that aren't named, such as most elements' outer s, or in no orbital, as between the atoms. Most metals' empty p shells aren't projected on, so their neighbours' counts and shares take in part of that weight."], "structure": {"cell": {"a": 5.538, "c": 7.794}, "sites": [["Mg", "1a", 0, 0, 0], ["Ti", "1c", 0.5, 0.5, 0], ["Pd", "1b", 0, 0, 0.5], ["Pd", "1d", 0.5, 0.5, 0.5], ["Pd", "2e", 0, 0.5, 0.5], ["Pd", "2f", 0, 0.5, 0], ["Pd", "8r", 0.2529, 0.2529, 0.245]], "relaxed_in": "r²SCAN", "starting_structure": "a calculated one from the Alexandria database"}, "values": {"filled_shells": {"Ti 3d": {"electrons_per_atom": 2.6, "centre_eV": -2.66, "lower_mark_eV": -4.7, "upper_mark_eV": -0.7}, "Pd 4d": {"electrons_per_atom": 9.3, "centre_eV": -2.64, "lower_mark_eV": -4.6, "upper_mark_eV": -0.6}}, "states_at_the_fermi_level_per_eV_per_atom": 0.91, "mean_states_per_eV_per_atom_in_ranges_from_the_fermi_level": {"−1.5 to 0 eV": 1.54, "−0.3 to 0 eV": 1.28, "0 to 0.3 eV": 0.73, "0 to 1.5 eV": 0.52}, "shares_at_the_fermi_level_percent": {"Pd 4d": 87, "Ti 3d": 3, "the rest": 10}, "states_at_the_fermi_level_per_eV_per_atom_of_its_element": {"Ti 3d": 0.39, "Pd 4d": 0.91}}, "ground_state": {"method": "r²SCAN", "program": "our DFT code", "energy_above_hull_meV_per_atom": 23, "magnetic_order": "none"}, "notes_on_the_results": {"notes": ["Within 1.5 eV of the Fermi level the density of states, per eV and atom and averaged over about 0.1 eV, is highest (2.15) at the lower end of that range. Within 1.5 eV of the Fermi level it is lowest (0.33) at +1.05 eV."]}, "run_times": {"this_property": ["Our DFT code, r²SCAN single point with density of states (16 atoms, 245 k-points, 1,296-point k-mesh for the density of states): 57 s on 16 vCPUs (Intel Xeon)."]}}